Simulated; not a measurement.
{"formula": "Y3Au4Zn2", "space_group": "Amm2", "property": "electric field gradients and quadrupole couplings", "method": {"name": "r²SCAN", "program": "dft", "known_error": "These runs use's own PAW data, which differ from the ground state's."}, "notes": ["The gradients are for atoms at rest. Vzz is the tensor's principal value of largest size. A coupling is the size of eQVzz/h, for the isotope's tabulated quadrupole moment Q (Stone, IAEA, INDC(NDS)-0833, 2021). A site's number counts its element's sites in the structure's order.", "Spin–orbit coupling is left out, which can move the gradients at and beside Au. In our tests it moved some heavy elements' by next to nothing, and Bi's in Bi₂Se₃ by over half."], "caution": "Some of these results are doubtful; see the notes after them.", "structure": {"cell": {"a": 3.839, "b": 12.803, "c": 7.619}, "sites": [["Y", "2a", 0, 0, 0], ["Y", "4d", 0, 0.1915, 0.3801], ["Au", "2a", 0, 0, 0.6127], ["Au", "2b", 0.5, 0, 0.3203], ["Au", "4e", 0.5, 0.1754, 0.0734], ["Zn", "4e", 0.5, 0.1287, 0.7185]], "relaxed_in": "r²SCAN", "starting_structure": "a calculated one from the Materials Project"}, "values": {"sites": {"Y1": {"Vzz_1e21_V_per_m2": 1.94, "asymmetry": 0.15}, "Y2": {"Vzz_1e21_V_per_m2": -2.08, "asymmetry": 0.59}, "Au1": {"Vzz_1e21_V_per_m2": -5.14, "asymmetry": 0.04, "Vzz_axis": "along b", "isotope": "197Au", "quadrupole_coupling_size_MHz": 68.0, "highest_NQR_line_MHz": 34.0}, "Au2": {"Vzz_1e21_V_per_m2": 9.65, "asymmetry": 0.15, "Vzz_axis": "along a", "isotope": "197Au", "quadrupole_coupling_size_MHz": 128, "highest_NQR_line_MHz": 64.0}, "Au3": {"Vzz_1e21_V_per_m2": 19.7, "asymmetry": 0.21, "Vzz_axis": "along a", "isotope": "197Au", "quadrupole_coupling_size_MHz": 260, "highest_NQR_line_MHz": 131}, "Zn": {"Vzz_1e21_V_per_m2": -0.52, "asymmetry": 0.59, "isotope": "67Zn", "quadrupole_coupling_size_MHz": 1.54, "highest_NQR_line_MHz": 0.435}}}, "ground_state": {"method": "r²SCAN", "program": "dft", "energy_above_hull_meV_per_atom": 9, "magnetic_order": "none"}, "notes_on_the_results": {"notes": ["By Löwdin's projections in the DFT code, Au1's d orbitals hold 9.68 electrons, and dxy + dx²−y² − (dxz + dyz)/2 − dz² is +0.01, with z along the axis of Vzz; Au2's d orbitals hold 9.65 electrons, and dxy + dx²−y² − (dxz + dyz)/2 − dz² is 0.00, with z along the axis of Vzz; Au3's d orbitals hold 9.60 electrons, and dxy + dx²−y² − (dxz + dyz)/2 − dz² is +0.01, with z along the axis of Vzz. These counts move charge from anions to cations, so they compare only between sites with like neighbours, and to about 0.03 electron. A positive imbalance makes Vzz more positive, but uneven p orbitals, which aren't counted, often outweigh it.", "The gradient at Au1, Au2 and Au3 is less sure than the known error says. Those of linear gold(I) were 11 to 38% too small, and those of square-planar gold(III) up to 1.9 mm/s off, most of all where the measured one is near zero.", "At Y1, Y2 and Zn, a coarser mesh of k-points may change the gradient by up to a quarter, or by 0.04 × 10²¹ V/m² where it is small."]}, "run_times": {"this_property": ["r²SCAN single point with electric field gradients (9 atoms, 2,112 k-points): 2.4 min on 4 vCPUs (Intel Xeon).", "r²SCAN single point with electric field gradients on a coarser k-mesh as a check (9 atoms, 1,056 k-points): 99 s on 4 vCPUs (Intel Xeon).", "r²SCAN single point (9 atoms, 480 k-points): 33 s on 4 vCPUs (AMD EPYC).", "Together these used 18 vCPU-minutes."]}}